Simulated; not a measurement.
{"formula": "Sc2Zn16In", "space_group": "R3m", "property": "plasma frequency and Fermi velocity", "method": {"name": "r²SCAN", "program": "The DFT code and BoltzTraP2 26.3.1", "known_error": "In our tests on 28 metals, its plasma frequencies missed the measured ones by 13% in the median and were mostly too high, most of all in the magnets Fe and FeSn, at 1.7 and 2.6 times the measured."}, "notes": ["BoltzTraP2 interpolated the bands from 1572 irreducible k-points. The sums over the Fermi surface are at 300 K, without spin–orbit coupling. The plasma frequency is Drude's, unscreened. All electrons are taken to have one mean free path λ, which isn't calculated. Correlations that make electrons heavier are left out."], "values": {"plasma_frequency_eV": 4.24, "rms_fermi_velocity_1e5_m_per_s": 7.11, "resistivity_times_mean_free_path_1e-16_ohm_m2": 20.6, "lowest_plasma_frequency_eV": 4.11, "highest_plasma_frequency_eV": 4.47, "resistivity_times_mean_free_path_along_best_axis_1e-16_ohm_m2": 19.2, "resistivity_times_mean_free_path_along_worst_axis_1e-16_ohm_m2": 21.4}, "structure": {"cell": {"a": 8.86, "c": 12.879}, "sites": [["Sc", "3a", 0, 0, 0], ["Sc", "3a", 0, 0, 0.3244], ["Zn", "3a", 0, 0, 0.5515], ["Zn", "9b", 0.1611, 0.8389, 0.4919], ["Zn", "9b", 0.1621, 0.8379, 0.1471], ["Zn", "9b", 0.177, 0.823, 0.838], ["Zn", "18c", 0.0008, 0.3105, 0.6586], ["In", "3a", 0, 0, 0.7599]], "relaxed_in": "r²SCAN", "starting_structure": "a calculated one from the Alexandria database"}, "ground_state": {"method": "r²SCAN", "program": "dft", "energy_above_hull_meV_per_atom": 14, "magnetic_order": "none"}, "notes_on_the_results": {"notes": ["The plasma frequency is 4.11 eV in the ab plane and 4.47 along c, with a root mean square of 4.24. On their own k-mesh, these sums have 0.21 states per eV and atom at the Fermi level.", "The resistivity times λ is 21.4 × 10⁻¹⁶ Ω m² in the ab plane and 19.2 along c, with a harmonic mean of 20.6."]}, "run_times": {"this_property": ["r²SCAN single point with band energies, 9 runs (19 atoms, 175 k-points): from 15 s (bands at 98 k-points) to 9.8 min (bands at 1,572 k-points) on 16 vCPUs, summing to 18 min.", "BoltzTraP2, band interpolation and Boltzmann transport, 5 runs (19 atoms): from 3 s (5 bands, 44 irreducible k-points) to 16 s (6 bands, 1,572 irreducible k-points) on 4 vCPUs (Intel Xeon), summing to 34 s.", "Together these used 4.8 vCPU-hours."]}}